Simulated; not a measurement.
{"formula": "Y2Ni3CuAl4", "space_group": "P-4m2", "property": "plasma frequency and Fermi velocity", "method": {"name": "r²SCAN", "program": "The DFT code and BoltzTraP2 26.3.1", "known_error": "In our tests on 28 metals, its plasma frequencies missed the measured ones by 13% in the median and were mostly too high, most of all in the magnets Fe and FeSn, at 1.7 and 2.6 times the measured."}, "notes": ["BoltzTraP2 interpolated the bands from 780 irreducible k-points. The sums over the Fermi surface are at 300 K, without spin–orbit coupling. The plasma frequency is Drude's, unscreened. All electrons are taken to have one mean free path λ, which isn't calculated. Correlations that make electrons heavier are left out."], "values": {"plasma_frequency_eV": 4.87, "rms_fermi_velocity_1e5_m_per_s": 4.61, "resistivity_times_mean_free_path_1e-16_ohm_m2": 10.1, "lowest_plasma_frequency_eV": 3.89, "highest_plasma_frequency_eV": 5.3, "resistivity_times_mean_free_path_along_best_axis_1e-16_ohm_m2": 8.48, "resistivity_times_mean_free_path_along_worst_axis_1e-16_ohm_m2": 16.6}, "structure": {"cell": {"a": 4.121, "c": 9.692}, "sites": [["Y", "2g", 0, 0.5, 0.2468], ["Ni", "1a", 0, 0, 0], ["Ni", "2g", 0, 0.5, 0.631], ["Cu", "1b", 0.5, 0.5, 0], ["Al", "1c", 0.5, 0.5, 0.5], ["Al", "1d", 0, 0, 0.5], ["Al", "2g", 0, 0.5, 0.8736]], "relaxed_in": "r²SCAN", "starting_structure": "a calculated one from the Alexandria database"}, "ground_state": {"method": "r²SCAN", "program": "dft", "energy_above_hull_meV_per_atom": 68, "magnetic_order": "none"}, "notes_on_the_results": {"notes": ["The plasma frequency is 5.30 eV in the ab plane and 3.89 along c, with a root mean square of 4.87. On their own k-mesh, these sums have 0.70 states per eV and atom at the Fermi level.", "The resistivity times λ is 8.48 × 10⁻¹⁶ Ω m² in the ab plane and 16.6 along c, with a harmonic mean of 10.1."]}, "run_times": {"this_property": ["r²SCAN single point with band energies (10 atoms, 256 k-points, bands at 56 k-points): 19 s on 4 vCPUs (AMD EPYC).", "r²SCAN single point with band energies, 6 runs (10 atoms, 256 k-points): from 9 s (bands at 126 k-points) to 22 s (bands at 780 k-points) on 16 vCPUs (AMD EPYC), summing to 94 s.", "BoltzTraP2, band interpolation and Boltzmann transport, 4 runs (10 atoms, 9 bands): from 7 s (56 irreducible k-points) to 11 s (780 irreducible k-points) on 4 vCPUs (AMD EPYC), summing to 32 s.", "Together these used 28 vCPU-minutes."]}}